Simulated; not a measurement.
{"formula": "HfTi5C3", "space_group": "C2/m", "property": "plasma frequency and Fermi velocity", "method": {"name": "r²SCAN", "program": "The DFT code and BoltzTraP2 26.3.1", "known_error": "In our tests on 28 metals, its plasma frequencies missed the measured ones by 13% in the median and were mostly too high, most of all in the magnets Fe and FeSn, at 1.7 and 2.6 times the measured."}, "notes": ["BoltzTraP2 interpolated the bands from 4836 irreducible k-points. The sums over the Fermi surface are at 300 K, without spin–orbit coupling. The plasma frequency is Drude's, unscreened. All electrons are taken to have one mean free path λ, which isn't calculated. Correlations that make electrons heavier are left out."], "values": {"plasma_frequency_eV": 3.28, "rms_fermi_velocity_1e5_m_per_s": 3.06, "resistivity_times_mean_free_path_1e-16_ohm_m2": 15.1, "lowest_plasma_frequency_eV": 2.94, "highest_plasma_frequency_eV": 3.53, "resistivity_times_mean_free_path_along_best_axis_1e-16_ohm_m2": 12.7, "resistivity_times_mean_free_path_along_worst_axis_1e-16_ohm_m2": 18.8}, "structure": {"cell": {"a": 9.7, "b": 7.073, "c": 7.972, "beta": 115.6}, "sites": [["Hf", "4i", 0.1036, 0, 0.3045], ["Ti", "4g", 0, 0.3003, 0], ["Ti", "4i", 0.2352, 0, 0.0311], ["Ti", "4i", 0.4311, 0, 0.6339], ["Ti", "8j", 0.166, 0.2005, 0.6708], ["C", "2a", 0, 0, 0], ["C", "2c", 0, 0, 0.5], ["C", "4i", 0.3339, 0, 0.8343], ["C", "4i", 0.3416, 0, 0.3322]], "relaxed_in": "r²SCAN", "starting_structure": "a calculated one from the Alexandria database"}, "ground_state": {"method": "r²SCAN", "program": "dft", "energy_above_hull_meV_per_atom": 55, "magnetic_order": "none"}, "notes_on_the_results": {"notes": ["The plasma frequency is 3.53 eV at 3° from [101], 3.33 along b and 2.94 at 15° from [10−1], with a root mean square of 3.28. On their own k-mesh, these sums have 0.60 states per eV and atom at the Fermi level.", "The resistivity times λ is 12.7 × 10⁻¹⁶ Ω m² at 15° from the normal to the bc plane, 14.9 along b and 18.8 at 15° from c, with a harmonic mean of 15.1."]}, "run_times": {"this_property": ["r²SCAN single point with band energies, 13 runs (18 atoms, 196 k-points): from 15 s (bands at 93 k-points) to 77 s (bands at 1,209 k-points) on 16 vCPUs (AMD EPYC), summing to 10 min.", "BoltzTraP2, band interpolation and Boltzmann transport, 4 runs (18 atoms, 10 bands): from 3 s (93 irreducible k-points) to 20 s (1,784 irreducible k-points) on 4 vCPUs (AMD EPYC), summing to 31 s.", "BoltzTraP2, band interpolation and Boltzmann transport (18 atoms, 10 bands, 4,836 irreducible k-points): 56 s on 32 vCPUs (Intel Xeon).", "Together these used 3.3 vCPU-hours."]}}